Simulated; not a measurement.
{"material": "CoAl on AlP(110)", "family": "semiconductors under one contact", "design": {"semiconductor": "AlP", "face": "(110)", "contact": "CoAl"}, "name": "CoAl on AlP(110)", "semiconductor": "AlP", "semiconductor_face": "(110)", "contact": "CoAl", "contact_structure": "CsCl type", "contact_space_group": "Pm-3m", "spin": "none, so any magnetic order is left out", "terminating_element": null, "segregated_element": null, "method": "Periodic cells of alternating semiconductor and contact, each with two interfaces and its own orientation of the contact, which takes the strain. The learned potential PET-MAD chose each cell's endings and arrangement. Our DFT code then relaxed all but the semiconductor's middle in r²SCAN (PAW, 480 eV). A barrier joins r²SCAN's Fermi level to the bulk's HSE06 band edges through the electrostatic potential in that middle, with spin–orbit coupling in the valence edge. It and the interface energy are means of the cell's two interfaces. The interface energy is against the bulk semiconductor and the strained contact, whose strain energy is the learned potential's, at the chemical potentials given, which are in the middle of any range that is left free, and against the pure element for any added atoms. That with no reservoir has each cell at the potentials that favour it least, of those that the two crystals allow. A relaxation has settled once its forces are under 0.12 eV/Å and the next step promises under 0.03 eV, or once they are under 0.35 eV/Å and two steps have gained under 0.03 eV.", "check_against_measurements": {"summary": "The calculated electron barriers were compared with 84 published values, for cleanly laid metals and a few silicides on 16 semiconductors, and their difference between two semiconductors under one contact was 0.42 eV off (root mean square), or 0.38 eV without two partly finished cases. Diamond, SiC, GaN and ZnO were then set aside, as their barriers had been 0.6 to 1.2 eV off in separate checks of changing the contact, and on the other eleven it was 0.30 eV off, against 0.58 eV for predicting none, with barriers that were 0.16 eV too low on average, and nearly 0.4 eV on ZnS, ZnTe and CdTe. The difference between two contacts on one III–V crystal was worse than predicting none, and so was that between two nitrides or other such compounds on Si or Ge. On Ge, counting a later comparison, six of the seven contacts that were calculated under 0.35 eV measure 0.49 to 0.60. The ordered alloys, InAs, GaSb, AlSb, AlP, BP, BAs, BeTe, CdSe, the polar faces of CdS, compound contacts on any of these but Si and Ge, hole barriers, interface energies and the effect of changing the face are unchecked.", "properties": {"electron barrier": {"bar": "missed, with an error in a change of 0.42 eV, against a bar of 0.40 and 1.50 for predicting no change, once two partly finished cases are counted", "least_change_taken_as_resolved": "0.45 eV"}}, "failed": {"a barrier's change between two contacts on one III–V crystal": "an error in a change of 0.22 eV, against a bar of 0.40 and 0.17 for predicting no change", "a barrier's change between two nitrides or other such compounds on Si or Ge": "an error in a change of 0.36 eV, against a bar of 0.40 and 0.26 for predicting no change"}}, "notes": ["every interface is clean and at 0 K; the search lets the outer 3 to 4 Å of each crystal mix, which for a reactive metal can take up most or all of the contact, as that may be only 11 Å thick", "the search is short and can miss the lowest arrangement, and the barriers have no image lowering or band bending", "the k-mesh is shifted to leave out the zone's centre, so states at a band's very edge aren't sampled; a negative barrier means that the Fermi level lies in the band, and its size is rough", "VASP supplied the band edges' small steps from the k-mesh to the true extrema, and the spin–orbit shift"], "electron_barrier_eV": 0.5, "hole_barrier_eV": 1.76, "hse06_band_gap_eV": 2.26, "interface_energy_J_per_m2": 1.49, "interface_energy_with_no_reservoir_J_per_m2": 1.79, "values_are": "means over the cells", "cells_without_a_result": 0, "barrier_standard_error_eV": 0.1, "barrier_standard_error_is": "from the 0.14 eV by which such a contact's cells usually scatter", "chemical_potentials_against_the_elements_eV": {"Al": -0.54, "P": -0.95, "Co": -0.54}, "cells": [{"contact_face": "(100)", "contact_strains_percent": [2.8, -3.1], "area_angstrom2": 63.5, "formula": "Al77Co40P43", "electron_barrier_eV": 0.5, "hole_barrier_eV": 1.76, "interface_energy_J_per_m2": 1.59, "rough_electron_barriers_at_the_semiconductors_upper_and_lower_faces_from_the_field_in_its_middle_eV": [0.39, 0.61], "k_mesh": [6, 2, 1], "largest_force_eV_per_angstrom": 0.084, "relaxation_settled": true, "thickest_mixed_layer_angstrom": 0.0, "contact_atoms": 72, "contact_atoms_over_3.6_angstrom_from_the_semiconductors": 40, "structure_from_the_learned_potential": {"lattice_angstrom": [[0.0, 5.472, 0.0], [-11.608, 0.0, 0.0], [3.224, -2.613, 39.764]], "species": ["Co", "Co", "Co", "Co", "Co", "Co", "Co", "Co", "Al", "Al", "Al", "Al", "Al", "Al", "Al", "Al", "Co", "Co", "Co", "Co", "Co", "Co", "Co", "Co", "P", "P", "P", "P", "Al", "Al", "Al", "Al", "Al", "P", "Al", "Al", "P", "P", "P", "P", "P", "Al", "Al", "Al", "Al", "Al", "Al", "P", "P", "P", "Al", "P", "Al", "P", "Al", "P", "Al", "P", "Al", "P", "Al", "P", "Al", "P", "Al", "P", "Al", "P", "Al", "P", "Al", "P", "Al", "P", "Al", "P", "Al", "P", "Al", "P", "Al", "P", "Al", "P", "Al", "P", "Al", "P", "Al", "P", "Al", "P", "P", "P", "P", "Al", "Al", "Al", "Al", "Al", "P", "Al", "P", "P", "Al", "Al", "Al", "Al", "Al", "P", "P", "P", "Co", "Co", "Co", "Co", "Co", "Co", "Co", "Co", "Al", "Al", "Al", "Al", "Al", "Al", "Al", "Al", "Co", "Co", "Co", "Co", "Co", "Co", "Co", "Co", "Al", "Al", "Al", "Al", "Al", "Al", "Al", "Al", "Co", "Co", "Co", "Co", "Co", "Co", "Co", "Co", "Al", "Al", "Al", "Al", "Al", "Al", "Al", "Al"], "cartesian_positions_angstrom": [[-6.763, 3.267, -18.01], [-0.957, 3.267, -18.008], [-3.86, 3.269, -18.008], [-3.86, 0.522, -18.006], [-0.96, 0.518, -18.004], [-9.663, 3.263, -18.001], [-6.76, 0.518, -18.006], [-9.663, 0.514, -17.994], [-5.318, 1.898, -16.646], [-2.403, 1.898, -16.644], [-11.123, 1.889, -16.622], [-8.204, 1.889, -16.624], [-2.412, 4.632, -16.577], [-5.31, 4.633, -16.578], [-11.13, 4.624, -16.576], [-8.197, 4.623, -16.578], [-9.661, 0.558, -15.121], [-3.86, 3.183, -15.112], [-9.662, 3.206, -15.1], [-3.86, 0.62, -15.087], [-0.959, 3.194, -15.078], [-6.759, 3.194, -15.08], [-0.999, 0.592, -15.044], [-6.719, 0.592, -15.044], [-8.277, 1.836, -13.894], [-11.05, 1.835, -13.894], [-5.333, 1.915, -13.876], [-2.385, 1.913, -13.875], [-2.478, 4.647, -13.753], [-5.242, 4.647, -13.752], [-8.176, 4.654, -13.724], [-11.147, 4.655, -13.723], [-9.662, 2.561, -11.785], [-3.857, 4.262, -11.644], [-1.956, 2.696, -11.605], [-5.758, 2.694, -11.604], [-7.741, 4.049, -11.498], [-11.578, 4.049, -11.496], [-9.665, 1.341, -9.737], [-1.931, 1.366, -9.668], [-5.791, 1.365, -9.667], [-7.744, 5.471, -9.645], [-11.587, 5.472, -9.644], [-3.86, 5.504, -9.627], [-9.667, 2.734, -7.782], [-1.922, 2.751, -7.723], [-5.804, 2.751, -7.723], [-3.863, 4.1, -7.737], [-11.6, 4.105, -7.725], [-7.733, 4.105, -7.725], [0.012, 0.005, -5.791], [-1.929, 1.365, -5.81], [-7.744, 0.005, -5.791], [-9.67, 1.38, -5.828], [-3.866, 0.004, -5.793], [-5.802, 1.365, -5.81], [-9.673, 2.736, -3.869], [0.0, 4.104, -3.869], [-5.804, 2.736, -3.869], [-7.738, 4.104, -3.869], [-1.935, 2.736, -3.869], [-3.869, 4.104, -3.869], [-7.738, 0.0, -1.935], [-9.673, 1.368, -1.935], [-3.869, 0.0, -1.935], [-5.804, 1.368, -1.935], [0.0, 0.0, -1.935], [-1.935, 1.368, -1.935], [-5.804, 2.736, 0.0], [-7.738, 4.104, 0.0], [-1.935, 2.736, 0.0], [-3.869, 4.104, 0.0], [-9.673, 2.736, 0.0], [-11.608, 4.104, 0.0], [-3.869, 0.0, 1.935], [-5.804, 1.368, 1.935], [0.0, 0.0, 1.935], [-1.935, 1.368, 1.935], [-7.738, 0.0, 1.935], [-9.673, 1.368, 1.935], [-1.935, 2.736, 3.869], [-3.869, 4.104, 3.869], [-9.673, 2.736, 3.869], [-11.608, 4.104, 3.869], [-5.804, 2.736, 3.869], [-7.738, 4.104, 3.869], [-0.01, -0.016, 5.807], [-1.932, 1.36, 5.814], [-7.744, 0.019, 5.775], [-9.682, 1.361, 5.809], [-3.86, -0.015, 5.806], [-5.803, 1.353, 5.79], [-3.867, 4.044, 7.746], [-7.744, 4.145, 7.734], [-0.004, 4.063, 7.768], [-5.821, 2.765, 7.663], [-9.66, 2.773, 7.692], [-1.938, 2.659, 7.779], [-4.051, 5.372, 9.674], [-11.452, 5.414, 9.694], [-5.829, 1.469, 9.605], [-7.747, 5.477, 9.689], [-1.95, 1.157, 9.671], [-9.633, 1.544, 9.7], [-5.041, 2.012, 11.818], [-7.938, 2.02, 11.86], [-10.735, 2.019, 11.86], [-2.076, 2.037, 11.873], [-2.086, 4.778, 11.935], [-4.803, 4.72, 11.948], [-7.888, 4.757, 11.978], [-10.935, 4.747, 11.981], [-6.436, 3.464, 13.112], [-9.356, 3.478, 13.155], [-6.447, 0.574, 13.177], [-9.344, 0.567, 13.209], [-0.592, 3.396, 13.218], [-3.577, 3.383, 13.227], [-3.585, 0.632, 13.248], [-0.586, 0.632, 13.263], [-7.887, 2.022, 14.667], [-5.021, 2.018, 14.688], [-10.766, 2.021, 14.704], [-2.086, 2.011, 14.702], [-2.089, 4.75, 14.712], [-7.883, 4.751, 14.741], [-5.003, 4.749, 14.741], [-10.787, 4.752, 14.763], [-3.543, 3.377, 16.108], [-0.636, 3.378, 16.114], [-6.446, 3.378, 16.116], [-9.33, 3.38, 16.117], [-3.545, 0.651, 16.112], [-6.445, 0.654, 16.118], [-9.33, 0.655, 16.12], [-0.635, 0.653, 16.119], [-7.889, 4.753, 17.536], [-4.991, 4.752, 17.529], [-2.091, 4.752, 17.521], [-10.79, 4.753, 17.532], [-7.889, 2.016, 17.531], [-4.991, 2.015, 17.526], [-2.091, 2.015, 17.525], [-10.79, 2.016, 17.528], [-6.439, 3.382, 18.942], [-3.54, 3.383, 18.934], [-0.637, 3.383, 18.933], [-9.339, 3.382, 18.941], [-6.439, 0.648, 18.941], [-3.54, 0.648, 18.935], [-0.637, 0.649, 18.934], [-9.339, 0.65, 18.941], [-7.888, 4.75, 20.35], [-4.991, 4.75, 20.347], [-2.087, 4.753, 20.339], [-10.794, 4.753, 20.341], [-7.888, 2.015, 20.351], [-4.99, 2.015, 20.348], [-2.087, 2.017, 20.344], [-10.795, 2.017, 20.346]]}, "structure_relaxed_in_r2scan": {"lattice_angstrom": [[0.0, 5.472, 0.0], [-11.608, 0.0, 0.0], [3.216, -2.61, 39.725]], "species": ["Co", "Co", "Co", "Co", "Co", "Co", "Co", "Co", "Al", "Al", "Al", "Al", "Al", "Al", "Al", "Al", "Co", "Co", "Co", "Co", "Co", "Co", "Co", "Co", "P", "P", "P", "P", "Al", "Al", "Al", "Al", "Al", "P", "Al", "Al", "P", "P", "P", "P", "P", "Al", "Al", "Al", "Al", "Al", "Al", "P", "P", "P", "Al", "P", "Al", "P", "Al", "P", "Al", "P", "Al", "P", "Al", "P", "Al", "P", "Al", "P", "Al", "P", "Al", "P", "Al", "P", "Al", "P", "Al", "P", "Al", "P", "Al", "P", "Al", "P", "Al", "P", "Al", "P", "Al", "P", "Al", "P", "Al", "P", "P", "P", "P", "Al", "Al", "Al", "Al", "Al", "P", "Al", "P", "P", "Al", "Al", "Al", "Al", "Al", "P", "P", "P", "Co", "Co", "Co", "Co", "Co", "Co", "Co", "Co", "Al", "Al", "Al", "Al", "Al", "Al", "Al", "Al", "Co", "Co", "Co", "Co", "Co", "Co", "Co", "Co", "Al", "Al", "Al", "Al", "Al", "Al", "Al", "Al", "Co", "Co", "Co", "Co", "Co", "Co", "Co", "Co", "Al", "Al", "Al", "Al", "Al", "Al", "Al", "Al"], "cartesian_positions_angstrom": [[-6.765, 3.263, -17.978], [-0.954, 3.262, -17.978], [-3.86, 3.264, -17.98], [-3.86, 0.519, -17.982], [-0.958, 0.515, -17.972], [-9.662, 3.259, -17.966], [-6.761, 0.514, -17.972], [-9.663, 0.51, -17.957], [-5.32, 1.896, -16.634], [-2.399, 1.896, -16.634], [-11.12, 1.885, -16.596], [-8.206, 1.885, -16.595], [-2.41, 4.624, -16.566], [-5.309, 4.625, -16.566], [-11.13, 4.617, -16.549], [-8.198, 4.617, -16.549], [-9.662, 0.555, -15.118], [-3.861, 3.163, -15.113], [-9.662, 3.202, -15.068], [-3.859, 0.622, -15.1], [-0.957, 3.183, -15.052], [-6.761, 3.183, -15.052], [-1.042, 0.59, -15.051], [-6.678, 0.59, -15.052], [-8.262, 1.827, -13.898], [-11.064, 1.826, -13.9], [-5.317, 1.915, -13.887], [-2.402, 1.917, -13.889], [-2.484, 4.646, -13.778], [-5.235, 4.646, -13.777], [-8.172, 4.683, -13.725], [-11.154, 4.683, -13.725], [-9.663, 2.568, -11.822], [-3.861, 4.248, -11.662], [-1.95, 2.695, -11.628], [-5.77, 2.694, -11.628], [-7.755, 4.036, -11.494], [-11.573, 4.035, -11.494], [-9.666, 1.359, -9.741], [-1.926, 1.368, -9.677], [-5.798, 1.368, -9.676], [-7.753, 5.477, -9.664], [-11.578, 5.477, -9.664], [-3.862, 5.508, -9.654], [-9.668, 2.738, -7.799], [-1.923, 2.75, -7.744], [-5.805, 2.75, -7.744], [-3.864, 4.106, -7.744], [-11.601, 4.112, -7.73], [-7.734, 4.112, -7.729], [0.01, 0.005, -5.804], [-1.931, 1.371, -5.808], [-7.743, 0.005, -5.804], [-9.67, 1.384, -5.826], [-3.866, 0.003, -5.808], [-5.802, 1.371, -5.808], [-9.673, 2.736, -3.869], [0.0, 4.104, -3.869], [-5.804, 2.736, -3.869], [-7.738, 4.104, -3.869], [-1.935, 2.736, -3.869], [-3.869, 4.104, -3.869], [-7.738, 0.0, -1.935], [-9.673, 1.368, -1.935], [-3.869, 0.0, -1.935], [-5.804, 1.368, -1.935], [0.0, 0.0, -1.935], [-1.935, 1.368, -1.935], [-5.804, 2.736, 0.0], [-7.738, 4.104, 0.0], [-1.935, 2.736, 0.0], [-3.869, 4.104, 0.0], [-9.673, 2.736, 0.0], [-11.608, 4.104, 0.0], [-3.869, 0.0, 1.935], [-5.804, 1.368, 1.935], [0.0, 0.0, 1.935], [-1.935, 1.368, 1.935], [-7.738, 0.0, 1.935], [-9.673, 1.368, 1.935], [-1.935, 2.736, 3.869], [-3.869, 4.104, 3.869], [-9.673, 2.736, 3.869], [-11.608, 4.104, 3.869], [-5.804, 2.736, 3.869], [-7.738, 4.104, 3.869], [0.002, -0.009, 5.824], [-1.92, 1.367, 5.804], [-7.734, 0.015, 5.798], [-9.669, 1.37, 5.808], [-3.851, -0.008, 5.823], [-5.796, 1.362, 5.788], [-3.84, 4.053, 7.74], [-7.721, 4.145, 7.753], [0.015, 4.084, 7.773], [-5.789, 2.761, 7.69], [-9.647, 2.778, 7.715], [-1.915, 2.676, 7.779], [-3.973, 5.346, 9.707], [-11.444, 5.418, 9.724], [-5.762, 1.427, 9.6], [-7.714, 5.485, 9.717], [-1.917, 1.184, 9.639], [-9.615, 1.542, 9.719], [-5.06, 2.028, 11.825], [-7.96, 2.031, 11.918], [-10.738, 2.03, 11.883], [-2.085, 2.034, 11.878], [-2.125, 4.743, 11.946], [-4.833, 4.714, 11.971], [-7.902, 4.749, 12.008], [-10.915, 4.751, 12.012], [-6.452, 3.47, 13.132], [-9.368, 3.492, 13.174], [-6.466, 0.566, 13.171], [-9.349, 0.553, 13.216], [-0.584, 3.396, 13.222], [-3.62, 3.37, 13.254], [-3.626, 0.629, 13.241], [-0.581, 0.626, 13.246], [-7.896, 2.019, 14.676], [-5.032, 2.009, 14.688], [-10.781, 2.016, 14.7], [-2.095, 2.006, 14.673], [-2.101, 4.749, 14.696], [-7.89, 4.75, 14.738], [-5.008, 4.749, 14.735], [-10.808, 4.753, 14.757], [-3.548, 3.372, 16.093], [-0.65, 3.375, 16.097], [-6.451, 3.379, 16.099], [-9.343, 3.382, 16.097], [-3.552, 0.651, 16.096], [-6.453, 0.651, 16.105], [-9.34, 0.651, 16.104], [-0.648, 0.653, 16.103], [-7.896, 4.751, 17.524], [-4.994, 4.75, 17.516], [-2.1, 4.75, 17.508], [-10.803, 4.751, 17.518], [-7.898, 2.015, 17.52], [-4.997, 2.014, 17.516], [-2.099, 2.014, 17.511], [-10.799, 2.015, 17.515], [-6.446, 3.381, 18.931], [-3.548, 3.381, 18.926], [-0.644, 3.382, 18.923], [-9.347, 3.382, 18.926], [-6.446, 0.646, 18.929], [-3.548, 0.647, 18.925], [-0.645, 0.648, 18.924], [-9.346, 0.647, 18.926], [-7.893, 4.749, 20.341], [-5.0, 4.749, 20.34], [-2.098, 4.751, 20.327], [-10.798, 4.752, 20.328], [-7.894, 2.014, 20.342], [-5.0, 2.014, 20.341], [-2.096, 2.015, 20.331], [-10.798, 2.015, 20.333]]}}, {"contact_face": "(110)", "contact_strains_percent": [-3.1, -3.1], "area_angstrom2": 42.3, "formula": "Al54Co30P26", "electron_barrier_eV": 0.49, "hole_barrier_eV": 1.77, "interface_energy_J_per_m2": 1.38, "k_mesh": [4, 4, 1], "largest_force_eV_per_angstrom": 0.052, "relaxation_settled": true, "thickest_mixed_layer_angstrom": 0.1, "contact_atoms": 58, "contact_atoms_over_3.6_angstrom_from_the_semiconductors": 40, "structure_from_the_learned_potential": {"lattice_angstrom": [[3.869, 5.472, 0.0], [-3.869, 5.472, 0.0], [-2.674, -0.009, 38.752]], "species": ["Al", "Al", "Al", "Al", "Co", "Co", "Co", "Co", "Al", "Al", "Al", "Co", "Al", "Co", "Co", "Co", "P", "P", "Co", "Al", "Al", "Al", "P", "P", "Al", "Al", "Al", "P", "P", "Al", "P", "Al", "P", "Al", "P", "Al", "P", "Al", "P", "Al", "P", "Al", "P", "Al", "P", "Al", "P", "Al", "P", "Al", "P", "Al", "P", "Al", "P", "Al", "P", "P", "P", "Al", "Al", "Al", "P", "P", "Al", "Al", "Al", "Co", "P", "P", "Co", "Co", "Co", "Al", "Co", "Al", "Al", "Al", "Co", "Co", "Co", "Co", "Al", "Al", "Al", "Al", "Al", "Al", "Al", "Al", "Co", "Co", "Co", "Co", "Al", "Al", "Al", "Al", "Co", "Co", "Co", "Co", "Al", "Al", "Al", "Al", "Co", "Co", "Co", "Co"], "cartesian_positions_angstrom": [[-0.588, 4.488, -15.348], [-0.589, 9.962, -15.341], [-0.584, 7.229, -15.339], [-0.591, 1.753, -15.336], [-2.523, 5.865, -15.359], [1.348, 8.591, -15.356], [1.346, 5.855, -15.339], [1.348, 3.122, -15.324], [-2.525, 4.533, -13.379], [-2.512, 7.226, -13.33], [1.353, 7.209, -13.319], [-0.579, 5.842, -13.297], [1.34, 4.479, -13.299], [3.281, 5.844, -13.271], [-0.572, 8.606, -13.244], [-0.589, 3.124, -13.245], [-0.693, 4.504, -11.496], [-0.696, 9.956, -11.455], [1.322, 8.75, -11.361], [-0.522, 7.135, -11.258], [-0.495, 1.717, -11.242], [1.085, 4.764, -9.938], [-2.375, 7.144, -9.816], [1.509, 7.108, -9.758], [-2.919, 4.864, -9.672], [-2.016, 8.191, -7.699], [1.892, 8.183, -7.693], [-0.017, 4.149, -7.824], [-0.037, 9.573, -7.687], [-3.862, 5.477, -5.78], [-1.92, 6.815, -5.801], [0.02, 5.459, -5.832], [1.95, 6.825, -5.789], [1.935, 2.736, -3.869], [0.0, 9.576, -3.869], [1.935, 8.208, -3.869], [0.0, 4.104, -3.869], [-3.869, 5.472, -1.935], [-1.935, 6.84, -1.935], [0.0, 5.472, -1.935], [1.935, 6.84, -1.935], [1.935, 2.736, 0.0], [0.0, 9.576, 0.0], [-1.935, 2.736, 0.0], [0.0, 4.104, 0.0], [-3.869, 5.472, 1.935], [-1.935, 6.84, 1.935], [0.0, 5.472, 1.935], [1.935, 6.84, 1.935], [-1.935, 8.208, 3.869], [0.0, 9.576, 3.869], [-1.935, 2.736, 3.869], [0.0, 4.104, 3.869], [-3.876, 5.472, 5.782], [-1.948, 6.818, 5.785], [-0.019, 5.453, 5.835], [1.922, 6.81, 5.798], [0.042, 9.561, 7.683], [0.022, 4.136, 7.823], [-1.889, 8.174, 7.69], [2.018, 8.182, 7.698], [2.932, 4.858, 9.67], [-1.5, 7.104, 9.757], [2.388, 7.139, 9.816], [-1.073, 4.761, 9.937], [0.509, 1.709, 11.243], [0.535, 7.126, 11.258], [-1.308, 8.745, 11.36], [-3.161, 4.477, 11.459], [0.702, 4.496, 11.498], [0.589, 8.597, 13.245], [0.607, 3.116, 13.248], [-3.264, 5.837, 13.275], [-1.324, 4.471, 13.304], [0.596, 5.834, 13.3], [-1.338, 7.2, 13.32], [2.529, 7.217, 13.332], [2.541, 4.525, 13.381], [-1.331, 3.113, 15.327], [-1.329, 5.846, 15.342], [-1.33, 8.583, 15.358], [2.54, 5.857, 15.361], [0.608, 1.744, 15.339], [0.6, 7.22, 15.341], [0.606, 9.954, 15.343], [0.605, 4.479, 15.351], [2.541, 4.481, 17.364], [2.54, 7.22, 17.362], [-1.329, 4.482, 17.357], [-1.329, 7.215, 17.361], [0.606, 5.85, 17.367], [0.608, 8.586, 17.362], [-3.263, 5.85, 17.364], [0.604, 3.113, 17.364], [0.606, 4.481, 19.378], [0.607, 7.218, 19.377], [0.608, 9.953, 19.377], [0.606, 1.746, 19.377], [-1.328, 5.85, 19.378], [-1.328, 8.585, 19.378], [2.541, 5.849, 19.378], [-1.328, 3.114, 19.378], [-1.327, 4.482, 21.397], [-1.327, 7.215, 21.393], [2.542, 4.481, 21.39], [2.542, 7.22, 21.392], [-3.262, 5.85, 21.388], [0.606, 3.113, 21.392], [0.608, 5.85, 21.391], [0.609, 8.585, 21.391]]}, "structure_relaxed_in_r2scan": {"lattice_angstrom": [[3.869, 5.472, 0.0], [-3.869, 5.472, 0.0], [-2.671, -0.011, 38.787]], "species": ["Al", "Al", "Al", "Al", "Co", "Co", "Co", "Co", "Al", "Al", "Al", "Co", "Al", "Co", "Co", "Co", "P", "P", "Co", "Al", "Al", "Al", "P", "P", "Al", "Al", "Al", "P", "P", "Al", "P", "Al", "P", "Al", "P", "Al", "P", "Al", "P", "Al", "P", "Al", "P", "Al", "P", "Al", "P", "Al", "P", "Al", "P", "Al", "P", "Al", "P", "Al", "P", "P", "P", "Al", "Al", "Al", "P", "P", "Al", "Al", "Al", "Co", "P", "P", "Co", "Co", "Co", "Al", "Co", "Al", "Al", "Al", "Co", "Co", "Co", "Co", "Al", "Al", "Al", "Al", "Al", "Al", "Al", "Al", "Co", "Co", "Co", "Co", "Al", "Al", "Al", "Al", "Co", "Co", "Co", "Co", "Al", "Al", "Al", "Al", "Co", "Co", "Co", "Co"], "cartesian_positions_angstrom": [[-0.594, 4.495, -15.347], [-0.595, 9.97, -15.341], [-0.588, 7.236, -15.337], [-0.598, 1.762, -15.333], [-2.529, 5.868, -15.357], [1.341, 8.606, -15.36], [1.339, 5.862, -15.346], [1.343, 3.13, -15.328], [-2.536, 4.531, -13.35], [-2.521, 7.234, -13.329], [1.345, 7.219, -13.325], [-0.594, 5.846, -13.302], [1.334, 4.49, -13.293], [3.279, 5.851, -13.283], [-0.585, 8.616, -13.255], [-0.594, 3.137, -13.256], [-0.723, 4.515, -11.496], [-0.689, 9.979, -11.461], [1.317, 8.73, -11.347], [-0.512, 7.139, -11.255], [-0.523, 1.719, -11.239], [1.072, 4.746, -9.946], [-2.381, 7.172, -9.824], [1.505, 7.068, -9.747], [-2.927, 4.886, -9.709], [-1.994, 8.19, -7.707], [1.91, 8.164, -7.706], [-0.007, 4.129, -7.812], [-0.013, 9.563, -7.693], [-3.85, 5.473, -5.793], [-1.909, 6.819, -5.796], [0.024, 5.453, -5.841], [1.956, 6.819, -5.778], [1.935, 2.736, -3.869], [0.0, 9.576, -3.869], [1.935, 8.208, -3.869], [0.0, 4.104, -3.869], [-3.869, 5.472, -1.935], [-1.935, 6.84, -1.935], [0.0, 5.472, -1.935], [1.935, 6.84, -1.935], [1.935, 2.736, 0.0], [0.0, 9.576, 0.0], [-1.935, 2.736, 0.0], [0.0, 4.104, 0.0], [-3.869, 5.472, 1.935], [-1.935, 6.84, 1.935], [0.0, 5.472, 1.935], [1.935, 6.84, 1.935], [-1.935, 8.208, 3.869], [0.0, 9.576, 3.869], [-1.935, 2.736, 3.869], [0.0, 4.104, 3.869], [-3.885, 5.471, 5.793], [-1.952, 6.817, 5.776], [-0.02, 5.451, 5.84], [1.913, 6.816, 5.794], [0.019, 9.558, 7.689], [0.013, 4.124, 7.808], [-1.903, 8.16, 7.703], [2.001, 8.185, 7.704], [2.937, 4.881, 9.705], [-1.493, 7.063, 9.741], [2.394, 7.166, 9.819], [-1.06, 4.742, 9.941], [0.536, 1.712, 11.233], [0.526, 7.132, 11.248], [-1.303, 8.722, 11.342], [-3.167, 4.5, 11.454], [0.736, 4.508, 11.49], [0.599, 8.608, 13.248], [0.609, 3.129, 13.249], [-3.265, 5.843, 13.276], [-1.32, 4.482, 13.286], [0.609, 5.838, 13.295], [-1.331, 7.211, 13.318], [2.536, 7.226, 13.321], [2.551, 4.523, 13.342], [-1.328, 3.122, 15.32], [-1.324, 5.853, 15.337], [-1.326, 8.597, 15.352], [2.544, 5.859, 15.348], [0.613, 1.753, 15.325], [0.603, 7.227, 15.328], [0.61, 9.961, 15.332], [0.609, 4.486, 15.338], [2.542, 4.486, 17.362], [2.542, 7.226, 17.356], [-1.327, 4.488, 17.355], [-1.328, 7.223, 17.356], [0.609, 5.856, 17.367], [0.61, 8.591, 17.365], [-3.263, 5.855, 17.365], [0.604, 3.118, 17.366], [0.607, 4.486, 19.389], [0.608, 7.223, 19.389], [0.606, 9.958, 19.388], [0.606, 1.751, 19.388], [-1.328, 5.854, 19.388], [-1.328, 8.588, 19.388], [2.541, 5.854, 19.388], [-1.328, 3.121, 19.388], [-1.328, 4.486, 21.422], [-1.328, 7.222, 21.421], [2.541, 4.484, 21.415], [2.541, 7.224, 21.421], [-3.264, 5.855, 21.41], [0.603, 3.118, 21.412], [0.607, 5.854, 21.412], [0.61, 8.589, 21.412]]}}], "notes_on_the_results": {"notes": ["the search could add or remove atoms at the chemical potentials given, as if from a reservoir, and the interface energy includes what that gained; had the two crystals been their only source, with pure elements left over, the same cells would give 1.79 J/m², or less if those elements reacted in turn"]}, "run_times": ["structure search with the learned potential PET-MAD, 3 runs (110 to 173 atoms): 612 to 985 s each on 16 vCPUs (AMD EPYC, Intel Xeon).", "r²SCAN relaxation in our DFT code, 2 runs (110 to 160 atoms): 55 to 95 s each on 16 vCPUs (AMD EPYC).", "r²SCAN single point in our DFT code (160 atoms): 743 s on 16 vCPUs (AMD EPYC).", "r²SCAN single point in our DFT code (110 atoms): 63 s on 16 vCPUs (AMD EPYC)."]}